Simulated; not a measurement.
{"formula": "Ac4Ir2Se", "space_group": "R-3m", "property": "electric field gradients and quadrupole couplings", "method": {"name": "r²SCAN+rVV10", "program": "dft", "known_error": "These runs use's own PAW data, which differ from the ground state's."}, "notes": ["The gradients are for atoms at rest. Vzz is the tensor's principal value of largest size. A coupling is the size of eQVzz/h, for the isotope's tabulated quadrupole moment Q (Stone, IAEA, INDC(NDS)-0833, 2021). A site's number counts its element's sites in the structure's order.", "Spin–orbit coupling is left out, which can move the gradients at and beside Ir. In our tests it moved some heavy elements' by next to nothing, and Bi's in Bi₂Se₃ by over half.", "We haven't compared a gradient at Ac1 and Ac2 with measurement, so the known error doesn't cover it."], "caution": "Some of these results are doubtful; see the notes after them.", "structure": {"cell": {"a": 4.355, "c": 42.705}, "sites": [["Ac", "6c", 0, 0, 0.1242], ["Ac", "6c", 0, 0, 0.2845], ["Ir", "6c", 0, 0, 0.4225], ["Se", "3a", 0, 0, 0]], "relaxed_in": "r²SCAN+rVV10", "starting_structure": "a calculated one from the Alexandria database"}, "values": {"sites": {"Ac1": {"Vzz_1e21_V_per_m2": 9.04, "asymmetry": 0.0}, "Ac2": {"Vzz_1e21_V_per_m2": -9.15, "asymmetry": 0.0}, "Ir": {"Vzz_1e21_V_per_m2": -2.77, "asymmetry": 0.0, "Vzz_axis": "along c", "isotope": "191Ir", "quadrupole_coupling_size_MHz": 54.6, "highest_NQR_line_MHz": 27.3}, "Se": {"Vzz_1e21_V_per_m2": 0.7, "asymmetry": 0.0}}}, "ground_state": {"method": "r²SCAN+rVV10", "program": "dft", "energy_above_hull_meV_per_atom": 0, "magnetic_order": "none"}, "notes_on_the_results": {"notes": ["By Löwdin's projections in the DFT code, Ir's d orbitals hold 8.14 electrons, and dxy + dx²−y² − (dxz + dyz)/2 − dz² is −0.02, with z along the axis of Vzz. These counts move charge from anions to cations, so they compare only between sites with like neighbours, and to about 0.03 electron. A positive imbalance makes Vzz more positive, but uneven p orbitals, which aren't counted, often outweigh it.", "The gradient at Ir is less sure than the known error says.", "At Ac1, Ac2 and Se, a coarser mesh of k-points may change the gradient by up to a quarter, or by 0.04 × 10²¹ V/m² where it is small.", "The remaining notes are on the crystal's structure and ground state.", "The ground state's bands, in r²SCAN+rVV10, touch or overlap only slightly, and that functional can close a real gap."]}, "run_times": {"this_property": ["r²SCAN+rVV10 single point with electric field gradients (7 atoms, 2,000 k-points): 63 s on 4 vCPUs (Intel Xeon).", "r²SCAN+rVV10 single point with electric field gradients on a coarser k-mesh as a check (7 atoms, 968 k-points): 36 s on 4 vCPUs (Intel Xeon).", "r²SCAN+rVV10 single point (7 atoms, 432 k-points): 78 s on 4 vCPUs (Intel Xeon).", "Together these used 12 vCPU-minutes."]}}